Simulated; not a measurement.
{"formula": "MgGaRhO4", "space_group": "P4_122", "property": "Bader charges", "method": {"name": "r²SCAN, with Bader's analysis of the density", "program": "our DFT code", "known_error": "In our tests on over 100 crystals, our DFT code's and VASP's mean charges of an element differed by 0.01 e in the median, and by about 0.3 e at most, in perchlorates, where our DFT code's match a calculation with all the electrons."}, "notes": ["Sites are numbered by element in the order of the structure's list, and are given only where an element's atoms differ by 0.05 e or more.", "A Bader charge is not an oxidation state: in a salt it's usually smaller, and in an alloy it also counts how the atoms share the space.", "Our own script averages the atoms' charges, and gives any maximum of the density on a bond between two like atoms of a non-metal or metalloid to those atoms.", "The remaining notes are on the crystal's structure and ground state.", "In our tests on compounds of Rh, Ir, Pd, Pt or Au with oxygen or a halogen, the gap in r²SCAN was typically 30 to 50% narrower than HSE06's, which may itself be too wide."], "caution": "The crystal's structure or ground state is in some doubt; see the notes after the results.", "structure": {"cell": {"a": 5.971, "c": 8.437}, "sites": [["Mg", "4c", 0.2539, 0.2539, 0.375], ["Ga", "4a", 0, 0.2421, 0], ["Rh", "4b", 0.5, 0.2419, 0], ["O", "8d", 0.0144, 0.2426, 0.7632], ["O", "8d", 0.2429, 0.47, 0.992]], "relaxed_in": "r²SCAN", "starting_structure": "a calculated one from the Open Quantum Materials Database"}, "values": {"mean_charges_e": {"Mg": 1.75, "Ga": 1.98, "Rh": 1.33, "O": -1.27}, "charges_of_unlike_sites_e": {"O1": -1.32, "O2": -1.21}, "mean_basin_volumes_Å3": {"Mg": 5.4, "Ga": 6.9, "Rh": 11.8, "O": 12.8}}, "ground_state": {"method": "r²SCAN", "program": "our DFT code", "energy_above_hull_meV_per_atom": 9, "magnetic_order": "none"}, "notes_on_the_results": {"notes": ["The remaining notes are on the crystal's structure and ground state.", "The crystal lies 9 meV per atom above another structure of this formula, one from OQMD in space group P4_122 too but with its atoms arranged differently."]}, "run_times": {"this_property": ["Our DFT code, r²SCAN single point with Bader charges (28 atoms, 150 k-points): 45 s on 4 vCPUs (AMD EPYC)."]}}